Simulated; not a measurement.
{"formula": "Fr2Cd2Te2S", "space_group": "C2/m", "property": "refractive index and optical absorption", "method": {"name": "r²SCAN+rVV10 by independent particles, moved to HSE06's gap, without excitons, local fields, phonons or spin–orbit coupling", "program": "dft", "known_error": "In our tests on 54 crystals with direct gaps over 1.2 eV, it missed the refractive index measured below the gap by 3% on average, while Abbe numbers were about a quarter too high, and absorption near the edge was often only half the measured."}, "notes": ["If p, d or f levels of Te form a band edge, spin–orbit coupling mixes them, which can shrink the spread between polarisations.", "The onsets share the error of HSE06's gap. In our tests on 150 semiconductors to which it gave 1 to 4 eV, HSE06 missed the measured gap by 0.3 eV on average, and was up to about 1 eV too narrow in ionic ones.", "The remaining notes are on the crystal's structure and ground state.", "Nearly all the compounds of Fr from which the hull is built are copies of like elements' compounds, so a missing competing phase is likelier than usual.", "The gap in r²SCAN+rVV10 is typically 20 to 30% too narrow, by our tests.", "With spin–orbit coupling a gap in r²SCAN+rVV10 is usually too narrow, so it needn't be nearer the real one than the gap without."], "caution": "Some of these results are doubtful; see the notes after them.", "values": {"refractive_index_at_long_wavelengths": 2.34, "electronic_permittivity": 5.46, "refractive_index_at_589_nm": 2.57, "refractive_index_at_589_nm_by_polarisation": {"nearly perpendicular to the ab plane": 2.5, "at 4° from a": 2.52, "along b": 2.67}, "birefringence_at_long_wavelengths": 0.095, "birefringence_at_589_nm": 0.178, "abbe_number": null, "onset_of_direct_absorption_at_1_per_μm_eV": 2.43, "onset_above_band_gap_eV": 0.12, "onset_of_direct_absorption_at_10_per_μm_eV": 2.96, "direct_absorption_at_589_nm_per_μm": 0, "efficiency_of_an_ideal_solar_cell_0.5_μm_thick_by_direct_absorption_percent": 13.8}, "structure": {"cell": {"a": 14.722, "b": 4.659, "c": 9.098, "beta": 121.58}, "sites": [["Fr", "4i", 0.4425, 0, 0.6791], ["Cd", "4i", 0.1871, 0, 0.0693], ["Te", "4i", 0.1914, 0, 0.7495], ["S", "2a", 0, 0, 0]], "relaxed_in": "r²SCAN+rVV10", "starting_structure": "a guess, made by putting other elements into another crystal's structure, with its cell estimated from like compounds, by learned potentials and a fit to DFT's volumes"}, "ground_state": {"method": "r²SCAN+rVV10", "program": "dft", "energy_above_hull_meV_per_atom": 11, "magnetic_order": "none"}, "notes_on_the_results": {"notes": ["Every transition is moved up by 0.41 eV, which makes the least direct gap 2.31 eV, as in HSE06. That is also its band gap.", "The transition across r²SCAN+rVV10's least direct gap, at Γ, is allowed: its Kane energy 2|p|²/m is 2.59 eV, as a mean over polarisations.", "Some polarisation reaches 1 per μm at 2.33 eV, and at 2.54 eV all of them do, a spread of 0.22 eV. The first polarisation lies along b and the last at 17° from a, 90° apart.", "Up to 9 eV, the mean ε₂, smoothed by 0.1 eV, has peaks of 6.4 at 4.1 eV and 9.3 at 5.3 eV.", "The mean index rises by 0.2959 from 656 to 486 nm, for an Abbe number of 5.3, which doesn't count, since the crystal absorbs at or near those wavelengths.", "Sunlight (AM1.5G) offers 8.8 mA/cm² above the band gap of 2.31 eV, of which a film 500 nm thick on a mirror, with no reflection at its front, absorbs 7.5. With only the radiative loss of a perfect absorber with that gap, a film's efficiency would be 13.8%.", "Spin–orbit coupling, which is left out, narrows the least direct gap by 0.21 eV, and may move the onsets by as much. The absorption at 589 nm could then be much stronger."]}, "run_times": {"this_property": ["HSE06 single point with band energies (7 atoms, 45 k-points, bands at 6 k-points): 39 s on 16 vCPUs (AMD EPYC).", "r²SCAN+rVV10 single point with independent-particle optics, 2 runs (7 atoms, 60 k-points): 47 s (1 k-point for the optics, 16 empty bands) and 14 min (46 empty bands, k·p interpolation between the k-points) on 4 vCPUs (Intel Xeon).", "Together these used 69 vCPU-minutes."]}}